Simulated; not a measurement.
{"formula": "Rb2CeSnSe4", "space_group": "P2/m", "property": "spin–orbit splittings at the band edges", "method": {"name": "r²SCAN with spin–orbit coupling", "program": "dft", "known_error": "In our tests on 11 semiconductors with no atom heavier than tellurium, r²SCAN's split-off energies were typically 5% under the measured ones (in Carrier and Wei, arXiv:cond-mat/0403409), while its gaps are usually too narrow, and its spin splittings have had only one test against measurement (Sakano et al., arXiv:1205.3005)."}, "notes": ["The bands, and so the gap, were made self-consistent with spin–orbit coupling, with no atom moved.", "The crystal has an inversion, which with time reversal keeps every level twofold, so no band's spins are split.", "Coordinates of k are in the reciprocal axes of the conventional cell.", "The remaining notes are on the crystal's structure and ground state.", "r²SCAN leaves the 4f electron of trivalent Ce at the Fermi level, which can make an insulator a metal. A partly filled 4f shell has several states in r²SCAN, and a calculation can end in one that is up to 0.1 eV per atom above the lowest.", "The ground state's two gaps alone don't show whether spin–orbit coupling has inverted the bands.", "With spin–orbit coupling a gap in r²SCAN+rVV10 is usually too narrow, unless the bands are inverted, so it needn't be nearer the real one than the gap without."], "caution": "Some of these results are doubtful; see the notes after them.", "values": {"r²SCAN_gap_without_the_coupling_eV": 0.25, "r²SCAN_gap_with_the_coupling_eV": 0.13, "valence_top_at": "zone-boundary point k = (0.5, 0, 0)", "conduction_bottom_at": "zone-boundary point k = (0.5, 0.5, 0)", "valence_spin_splitting_meV": 0, "valence_spin_splitting_coefficient_α_eV_Å": 0, "conduction_spin_splitting_meV": 0, "conduction_spin_splitting_coefficient_α_eV_Å": 0}, "structure": {"cell": {"a": 7.545, "b": 4.313, "c": 8.142, "beta": 107.25}, "sites": [["Rb", "1a", 0, 0, 0], ["Rb", "1e", 0.5, 0.5, 0], ["Ce", "1f", 0, 0.5, 0.5], ["Sn", "1g", 0.5, 0, 0.5], ["Se", "2m", 0.2245, 0, 0.6969], ["Se", "2n", 0.253, 0.5, 0.3023]], "relaxed_in": "r²SCAN+rVV10", "starting_structure": "a calculated one from the Alexandria database"}, "ground_state": {"method": "r²SCAN+rVV10", "program": "dft", "energy_above_hull_meV_per_atom": 54, "magnetic_order": "none"}, "notes_on_the_results": {"notes": ["In so narrow a gap the coupling may have inverted the bands, which this calculation doesn't check.", "Without the coupling, the conduction edge at the zone-boundary point k = (0, 0.5, 0.5) has three levels within 99 meV. With it, the second pair of levels there lies 221 meV higher than the first, and the third 316 meV higher. The closest fit to one threefold level has a split-off energy of 259 meV. That doesn't count as a value, since they may be unrelated f levels of Ce.", "Without the coupling, the valence edge isn't a threefold level that lies clear of the other bands, so it gets no split-off energy.", "The remaining notes are on the crystal's structure and ground state.", "In r²SCAN+rVV10, a gap as narrow as this crystal's is often half the real one, or less.", "Its Ce comes out tetravalent, with no moment, which is doubtful in a compound without N, O, F or Cl: in our tests Ce was trivalent in all 30 such compounds that had a gap and a measured structure, though most of their formulas ask for that. So the real crystal, if it exists, may have moments on Ce, and then a narrower gap or none, whatever the method's usual error."]}, "run_times": {"this_property": ["r²SCAN single point, 2 runs (8 atoms): 8 s (36 k-points) and 12 s (144 k-points) on 4 vCPUs (Intel Xeon).", "r²SCAN single point with band energies (8 atoms, 100 k-points, bands at 166 k-points): 15 s on 16 vCPUs (Intel Xeon).", "r²SCAN single point with band energies (8 atoms, 100 k-points, bands at 57 k-points): 15 s on 4 vCPUs (Intel Xeon).", "r²SCAN+SOC single point with band energies (8 atoms, 60 k-points, with a search for the band edges over many further k-points): 18 s on 16 vCPUs (Intel Xeon).", "Together these used 11 vCPU-minutes."]}}